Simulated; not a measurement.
{"material": "amorphous Si₆₆B₃₄ oxynitride with 13% N", "nominal_atomic_percent": {"B": 12.51, "N": 8.22, "O": 54.99, "Si": 24.28}, "how_its_cells_were_made": "The learned potential PET-MAD-S 1.6 cooled 6 melts of about 100 atoms (starting temperature 4100 to 4500 K) at 110 to 120 K/ps, with its pressure corrected to DFT's, to 45% of their starting temperature, and then to 300 K in a few ps. VASP, in r²SCAN+rVV10 without spin, then relaxed each glass's atoms and volume at 0 K. Springs kept the hot anions from pairing. So fast a quench leaves more disorder than a real glass has, and the composition may really crystallise or unmix.", "caution": "Some of these results are doubtful; see the notes after them.", "cell": "Number 2 of 6. One cell's values scatter about the glass's.", "atoms_in_the_cell": {"B": 12, "N": 8, "O": 54, "Si": 24}, "structure": {"method": "A learned potential's quench, last relaxed in r²SCAN+rVV10 by our DFT code.", "cubic_cell_side_angstrom": 11.177, "positions_angstrom": {"B": [[0.07, 5.92, 2.72], [0.19, 5.0, 0.06], [8.69, 10.3, 2.73], [3.48, 8.47, 2.99], [9.94, 9.03, 7.27], [4.42, 10.34, 10.64], [1.03, 7.26, 10.15], [9.71, 2.79, 6.45], [0.94, 3.4, 9.56], [3.43, 9.49, 8.45], [8.0, 5.28, 2.25], [4.93, 7.87, 7.76]], "N": [[10.59, 2.47, 2.67], [11.11, 7.4, 2.73], [1.27, 4.01, 10.83], [0.28, 5.06, 3.85], [4.84, 3.86, 3.03], [2.14, 3.23, 2.98], [8.68, 9.1, 7.15], [2.4, 8.97, 3.57]], "O": [[4.1, 0.46, 10.69], [0.32, 9.58, 4.61], [6.75, 1.98, 8.17], [10.75, 0.88, 0.34], [2.2, 10.07, 8.52], [5.91, 1.45, 1.13], [3.89, 8.73, 7.42], [4.65, 6.74, 8.46], [11.05, 2.95, 6.29], [4.27, 7.24, 11.05], [7.78, 3.75, 9.8], [2.92, 5.71, 3.89], [1.3, 4.02, 8.4], [0.35, 6.4, 10.9], [6.69, 7.76, 0.79], [7.84, 4.6, 1.09], [10.95, 10.89, 9.18], [2.22, 7.02, 9.48], [1.18, 7.12, 5.18], [7.4, 4.88, 3.4], [7.42, 10.87, 2.62], [3.05, 5.14, 1.36], [6.83, 0.79, 5.83], [3.68, 1.63, 4.67], [4.93, 9.73, 0.59], [8.17, 6.3, 10.3], [6.52, 3.44, 5.34], [6.58, 10.58, 8.09], [9.23, 8.26, 0.59], [2.26, 2.08, 6.86], [3.58, 0.98, 2.1], [8.81, 6.37, 2.34], [4.5, 7.99, 2.39], [9.08, 3.15, 7.6], [7.57, 8.78, 9.67], [8.98, 1.37, 9.52], [0.53, 8.54, 10.01], [6.22, 8.11, 7.43], [0.06, 8.98, 7.45], [3.75, 4.9, 10.01], [0.31, 2.21, 9.37], [1.57, 0.56, 3.56], [4.54, 0.8, 7.09], [10.09, 4.5, 10.78], [4.28, 9.58, 9.52], [8.47, 1.66, 1.23], [3.73, 2.83, 0.25], [1.9, 4.6, 6.03], [0.17, 5.02, 1.63], [8.8, 8.96, 3.04], [9.81, 11.02, 2.51], [7.06, 2.15, 3.45], [2.51, 10.8, 5.79], [8.99, 2.27, 5.4]], "Si": [[3.71, 6.47, 9.73], [8.14, 2.56, 8.79], [1.72, 10.41, 4.44], [9.5, 7.81, 2.14], [3.36, 4.5, 2.84], [2.75, 1.68, 3.31], [6.15, 0.73, 7.32], [4.34, 1.47, 0.77], [5.15, 8.15, 0.82], [8.52, 4.79, 10.79], [7.95, 7.79, 10.88], [7.31, 9.12, 8.07], [0.69, 9.63, 8.84], [0.82, 8.15, 4.0], [10.52, 1.06, 9.95], [1.58, 5.57, 4.81], [2.91, 4.2, 0.04], [0.47, 3.65, 2.8], [1.3, 3.38, 6.91], [6.24, 3.81, 3.75], [7.42, 2.11, 5.13], [7.19, 1.2, 2.05], [10.01, 1.3, 1.74], [3.27, 1.06, 6.13]]}}, "density": {"method": "The volume that VASP's r²SCAN+rVV10 gave after the learned potential's quench.", "known_error": "It was 4% from the measured density (root mean square) in 45 oxide glasses and dense films.", "g_per_cm3": 2.12}, "thermal_conductivity": {"method": "Calculated by the harmonic theory of Allen and Feldman, in r²SCAN+rVV10 without spin, by our plane-wave PAW DFT code. That relaxed the cell's atoms again at its volume, to 0.003 eV/Å, and found its force constants by perturbation theory, at 500 eV and Γ. They were interpolated to 4×4×4 wavevectors, with the long-ranged forces of the Born charges. A mode's diffusivity sums its couplings to the others by the heat flux, and we gave that sum's delta function a Gaussian's standard deviation of 1.7 meV, which is four spacings of the lower half of the modes. The modes have Bose–Einstein statistics, and the structure is frozen at every temperature. Anharmonicity, the long free paths of sound waves, any electrons' heat and a film's interfaces are left out.", "known_error": "It usually reads low, and it failed its check on films. For about 55 bulk oxide glasses at room temperature, it gave a median 0.8 of the measured value, and 0.65 to 1.1 for eight in ten. About a quarter of those were measured as diffusivities, which we multiplied by our own heat capacities. For 19 oxide and nitride films the median was 0.8 too, but that range was 0.5 to 1.6, and it predicted the changes between one laboratory's films no better than assuming none. In–Zn and In–Ga–Zn oxides read 0.45 to 0.75, and no oxide of Hf or Zr could be checked. Other temperatures are nearly unchecked, and the cold values can be much lower still, as Si₃N₄'s was at 100 K.", "at_300_k_w_per_m_k": 0.744, "along_x_y_and_z_at_300_k_w_per_m_k": [0.819, 0.881, 0.533], "by_temperature_w_per_m_k": {"100 K": 0.354, "150 K": 0.499, "200 K": 0.605, "250 K": 0.684, "300 K": 0.744, "400 K": 0.829, "500 K": 0.884, "600 K": 0.921}}, "dielectric_response": {"method": "Perturbation theory in r²SCAN+rVV10 by our DFT code, on a shifted 2×2×2 mesh, with the ions' part from the harmonic modes at Γ. One soft mode can dominate that part in a cell.", "known_error": "These weren't themselves checked against measurements. In 356 oxide cells both constants were a median 2% above those of a method in VASP, whose static constant erred by about 25% against measured oxides. That one was 1.6 to 1.8 times too high for five of nine films with much La or Zr, and only 0.4 to 0.6 of the four highest measured constants, those of Nb₂O₅, SrTa₂O₆, LaLuO₃ and a bismuth borate.", "electronic_dielectric_constant": 2.27, "static_dielectric_constant": 3.94, "mean_born_charges_e": {"B": 2.12, "N": -1.89, "O": -1.61, "Si": 3.2}}, "notes_on_the_results": {"caution": ["In this cell, as last relaxed in r²SCAN+rVV10 by our DFT code, boron has only two neighbours within 2 Å at 2 of 12 sites. The learned potential's fast quench often leaves such atoms, which a real glass needn't have. In r²SCAN+rVV10, cells with them typically have a harmonic mode at 1,800 to 2,100 cm⁻¹, which cells without them lack."]}, "run_times": ["r²SCAN+rVV10 relaxation, perturbation theory with a field and Allen–Feldman sums in our DFT code (98 atoms): 356 s on 16 vCPUs (AMD EPYC)."]}